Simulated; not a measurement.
{"formula": "Li4PaS5", "space_group": "I4/m", "property": "relaxed structure and formation energy", "method": {"name": "r²SCAN", "program": "dft", "known_error": "On compounds of Pa to Cm in our tests, with or without rVV10, it missed over 50 measured formation enthalpies by 0.07 to 0.08 eV per atom and 147 volumes by 2.2% on average. Its competing phases and elements may have used any of our builds. Put on one zero, their energies agreed within 0.13 meV per atom in nine of ten, but about one magnetic run in fifty ended in another state."}, "notes": ["A learned potential took the relaxation's first steps, and DFT finished it. No distortion of lower symmetry was looked for, except any that an order of spins or orbitals brings, so the crystal may be unstable against one.", "The values with spin–orbit coupling rest on a further run, with no atom moved and the spins started along c. All the others leave it out. With Pa to Cm we haven't tested the coupling's effect on the formation energy against measurement, and it can differ much between functionals and between programs.", "The hull is built from a list of measured and predicted phases of these elements, in the same method. Most of those were relaxed by a learned potential and then loosely by DFT, which in a few left the potential's cell as it was.", "In our tests the cohesive energies of Th to Cm missed by up to 1 eV per atom.", "The states at the Fermi level are averaged over about 0.1 eV.", "A label such as S1 counts that element's sites, in the structure's order.", "The formation energy is relative to bcc Li, tetragonal Pa and orthorhombic S₈.", "Our list of phases has no other structure of this formula, so none was compared.", "Few compounds of Pa have been made, so a missing competing phase is likelier than usual.", "Protactinium has no stable isotope, so this crystal is radioactive."], "caution": "Some of these results are doubtful; see the notes after them.", "values": {"formation_energy_eV_per_atom": -1.48, "energy_above_hull_meV_per_atom": 102, "cohesive_energy_eV_per_atom": 4.23, "band_gap_eV": 0.0, "states_at_fermi_level_per_eV_per_atom": 0.41, "unenhanced_sommerfeld_coefficient_mJ_per_K2_per_mol_of_atoms": 0.97, "density_g_per_cm3": 3.73, "volume_Å3_per_atom": 18.67, "magnetic_order": "ferromagnetic", "kind_of_order_is_decided_in_this_method": true, "net_moment_μB_per_formula_unit": 1.0, "formation_energy_with_spin_orbit_eV_per_atom": -1.487, "band_gap_with_spin_orbit_eV": 0.0, "states_at_fermi_level_with_spin_orbit_per_eV_per_atom": 0.44, "dimensions_of_bonding": 3, "is_polar": false, "nearest_neighbours_Å": {"Li–S": 2.58, "Pa–S": 2.59}, "neighbours": {"Li": "6 S at 2.58 to 2.71 Å [LiS₆ octahedron]", "Pa": "6 S (4 at 2.59 and 2 at 2.70 Å) [PaS₆ octahedron]", "S1": "4 Li at 2.66 Å and 2 Pa at 2.70 Å", "S2": "5 Li at 2.58 to 2.71 Å and 1 Pa at 2.59 Å"}, "shortest_distances_of_other_pairs_Å": {"Li–Li": 3.61, "Li–Pa": 3.74}, "lowest_mixture_of_other_formulas": [{"formula": "Li3PaS4", "space_group": "P2/c", "share_of_atoms": 0.8, "formation_energy_eV_per_atom": -1.694, "structure_is_from": "Alexandria"}, {"formula": "Li2S", "space_group": "Fm-3m", "share_of_atoms": 0.15, "formation_energy_eV_per_atom": -1.511, "structure_is_from": "the Materials Project"}, {"formula": "S", "share_of_atoms": 0.05}], "energy_above_that_mixture_meV_per_atom": 102}, "structure": {"cell": {"a": 8.323, "c": 5.39}, "sites": [["Li", "8h", 0.1952, 0.405, 0], ["Pa", "2a", 0, 0, 0], ["S", "2b", 0, 0, 0.5], ["S", "8h", 0.0954, 0.7038, 0]], "relaxed_in": "r²SCAN", "before_relaxation": {"source": "a guess, made by putting other elements into a known structure and scaling its cell", "space_group": "I4/m", "cell": {"a": 8.316, "c": 5.315}, "sites": [["Li", "8h", 0.1994, 0.3909, 0], ["Pa", "2a", 0, 0, 0], ["S", "2b", 0, 0, 0.5], ["S", "8h", 0.0898, 0.7113, 0]]}}, "notes_on_the_results": {"notes": ["Through its 6 S, Li shares edges with 9 Li and 3 Pa, and corners with 5 Li (Li–S–Li 177 to 180°) and 1 Pa. Through its 6 S, Pa shares edges with 12 Li, and corners with 4 Li and 2 Pa (Pa–S–Pa 180°).", "DFT often gives a metal weak moments that the real one lacks, so this one's may not be real."]}, "run_times": {"relaxation_and_ground_state": ["The learned potential PET-MAD, first guess at the structure, which DFT may not use (10 atoms): 14 s on 4 vCPUs (AMD EPYC).", "r²SCAN single point, 4 runs (10 atoms): from 7 s (45 k-points, spin-polarised) to 18 s (500 k-points) on 4 vCPUs, summing to 56 s.", "r²SCAN single point, 6 runs (spin-polarised): from 9 s (10 atoms, 256 k-points, light settings) to 35 s (20 atoms, 128 k-points, light settings) on 16 vCPUs, summing to 1.9 min.", "r²SCAN relaxation (10 atoms, 256 k-points, spin-polarised, 6 steps): 10 s on 16 vCPUs (Intel Xeon).", "r²SCAN single point with band energies, 3 runs (10 atoms, 500 k-points, spin-polarised): from 11 s (bands at 78 k-points) to 31 s (bands at 191 k-points) on 16 vCPUs (Intel Xeon), summing to 56 s.", "r²SCAN single point with density of states (10 atoms, 6×6×6 k-mesh, 12×12×12 k-mesh for the density of states, spin-polarised): 11 s on 16 vCPUs (Intel Xeon).", "r²SCAN+SOC single point with density of states (10 atoms, 6×6×6 k-mesh, 12×12×12 k-mesh for the density of states): 60 s on 16 vCPUs (AMD EPYC).", "Together these used 71 vCPU-minutes."]}}